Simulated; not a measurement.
{"formula": "MgPdF6", "space_group": "R-3", "property": "Seebeck coefficient against doping and temperature", "of": {"carriers": "electrons"}, "method": {"name": "Boltzmann equation at a constant relaxation time, on HSE06's bands with spin–orbit coupling, as our own script fitted them to its levels and r²SCAN's", "program": "The DFT code and BoltzTraP2 26.3.1"}, "notes": ["BoltzTraP2 interpolated the bands from 98 k-points that symmetry leaves distinct, and misses further points near the edges by about 1 meV.", "Each mass is that of one parabolic band with as many electrons and the same conductivity or Seebeck coefficient.", "The values without an axis are for grains of all orientations side by side.", "While one sign of carrier conducts, the coefficient depends on how the relaxation time changes with energy, and not on its length. The second set of values has scattering in proportion to the density of states, which in doped crystals missed measurements by more, nearly always falling short, and sometimes had the wrong sign.", "Doping only moves the Fermi level in the static crystal's bands, which is crude at 10²¹ per cm³. Phonon drag and polarons are left out, and whether the crystal can be so doped or so heated isn't calculated.", "The remaining notes are on the crystal's structure and ground state.", "In our tests on compounds of Rh, Ir, Pd, Pt or Au with oxygen or a halogen, the gap in r²SCAN was typically 30 to 50% narrower than HSE06's, which may itself be too wide."], "caution": "Some of these results are doubtful; see the notes after them.", "structure": {"cell": {"a": 4.953, "c": 13.546}, "sites": [["Mg", "3a", 0, 0, 0], ["Pd", "3b", 0, 0, 0.5], ["F", "18f", 0.009, 0.3634, 0.2488]], "relaxed_in": "r²SCAN", "starting_structure": "a measured one from the Crystallography Open Database"}, "values": {"net_doping_per_cm3": [1e+18, 1e+19, 1e+20, 1e+21], "seebeck_coefficient_microvolt_per_K": {"300 K": [-784, -586, -388, -194], "600 K": [-842, -644, -446, -247], "900 K": [-868, -669, -471, -272]}, "seebeck_coefficient_with_scattering_by_density_of_states_microvolt_per_K": {"300 K": [-731, -533, -335, -146], "600 K": [-808, -610, -412, -215], "900 K": [-843, -645, -446, -248]}, "seebeck_coefficient_by_axis_microvolt_per_K": {"a": {"300 K": [-791, -593, -395, -201], "600 K": [-845, -646, -448, -249], "900 K": [-866, -668, -469, -270]}, "c": {"300 K": [-778, -580, -382, -188], "600 K": [-840, -642, -444, -246], "900 K": [-869, -671, -472, -273]}}, "conductivity_over_relaxation_time_1e18_per_ohm_m_s": {"300 K": [0.0048, 0.048, 0.47, 4.4], "600 K": [0.0029, 0.029, 0.29, 2.8], "900 K": [0.002, 0.02, 0.2, 1.9]}, "conductivity_over_relaxation_time_by_axis_1e18_per_ohm_m_s": {"a": {"300 K": [0.0034, 0.034, 0.33, 3.1], "600 K": [0.0022, 0.022, 0.21, 2.0], "900 K": [0.0015, 0.015, 0.15, 1.4]}, "c": {"300 K": [0.0075, 0.075, 0.75, 6.8], "600 K": [0.0045, 0.045, 0.45, 4.2], "900 K": [0.003, 0.03, 0.3, 2.9]}}, "fermi_level_above_the_conduction_band_bottom_eV": {"300 K": [-0.18, -0.12, -0.06, 0.01], "600 K": [-0.42, -0.3, -0.18, -0.06], "900 K": [-0.67, -0.5, -0.32, -0.13]}, "conductivity_mass_in_electron_masses": {"300 K": [5.9, 5.9, 6.0, 6.4], "600 K": [9.6, 9.6, 9.7, 10], "900 K": [14, 14, 14, 15]}, "seebeck_mass_in_electron_masses": {"300 K": [9.5, 9.5, 9.5, 9.1], "600 K": [7.5, 7.5, 7.4, 7.2], "900 K": [6.0, 6.0, 6.0, 5.8]}, "highest_power_factor_over_relaxation_time_1e10_W_per_m_K2_s": {"300 K": 16, "600 K": 17, "900 K": 14}, "doping_at_that_power_factor_per_cm3": {"300 K": 1e+21, "600 K": 1e+21, "900 K": 1e+21}, "seebeck_coefficient_at_that_power_factor_microvolt_per_K": {"300 K": -194, "600 K": -247, "900 K": -272}, "gap_of_these_bands_eV": 4.22}, "ground_state": {"method": "r²SCAN", "program": "dft", "energy_above_hull_meV_per_atom": 0, "magnetic_order": "none"}, "notes_on_the_results": {"notes": ["The electrons are so heavy that they may hop rather than move in bands, which the calculation assumes.", "The bands are r²SCAN's, corrected by a fit to HSE06's own levels at 54 k-points. Near the edges the fit misses a point that is left out of it by about 1 meV, on average.", "The bands have a gap of 4.22 eV, against a gap of 2.45 eV in r²SCAN with spin–orbit coupling.", "Within 0.3 eV of their bottom, the conduction bands have minima at the zone-boundary point k = (0, 0.5, 1) (3 valleys) and at the zone-boundary point k = (0, 0, 1.5) (one valley, 0.18 eV higher). Here k is in the reciprocal axes of the conventional cell. Valleys with a barrier of under 15 meV between them count as one.", "The highest power factor is sought among the dopings of 10¹⁷ to 10²¹ per cm³ that give the coefficient the carriers' own sign, and leave the Fermi level within 0.5 eV of the gap. At 300, 600 and 900 K it is still rising at one of those limits."], "on_the_method": {"known_error": "In our only tests with gaps over 1 eV in r²SCAN, on three oxides and TiCoSb, whose gaps reach 2.2 eV, it fell short of all 14 measured coefficients, typically by a third."}}, "run_times": {"this_property": ["r²SCAN+SOC single point with band energies, 2 runs (8 atoms, 100 k-points): 7 s (bands at 33 k-points) and 9 s (bands at 74 k-points) on 16 vCPUs (AMD EPYC).", "r²SCAN+SOC single point with band energies, 2 runs (8 atoms, 100 k-points): 11 s (bands at 15 k-points) and 12 s (bands at 14 k-points) on 4 vCPUs (AMD EPYC).", "Gaussian-process model of a hybrid's correction to the bands, 3 runs: 1 to 2 s each on 4 vCPUs (Intel Xeon), summing to 4 s.", "HSE06+SOC single point with band energies, 2 runs (8 atoms, 4×4×4 k-mesh, light settings): 42 s (bands at 18 k-points) and 56 s (bands at 22 k-points) on 16 vCPUs (AMD EPYC).", "BoltzTraP2, band interpolation and Boltzmann transport (8 atoms, 5 bands, 98 irreducible k-points): 10 s on 4 vCPUs (Intel Xeon).", "BoltzTraP2, band interpolation and search for valleys (8 atoms, 5 bands, 98 irreducible k-points): 2 s on 4 vCPUs (Intel Xeon).", "Together these used 33 vCPU-minutes."]}}